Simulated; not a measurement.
{"formula": "CrTa2O5N", "space_group": "Pmn2_1", "property": "relaxed structure and formation energy", "method": {"name": "r²SCAN+U (U = 1 eV on Cr)", "program": "dft", "known_error": "On oxides and halides with a U in our tests, it missed measured formation enthalpies by 0.03 eV per atom and volumes by 1% on average. Its competing phases and elements may have used any of our builds. Put on one zero, their energies agreed within 0.13 meV per atom in nine of ten, but about one magnetic run in fifty ended in another state."}, "notes": ["A learned potential took the relaxation's first steps, and DFT finished it. No distortion of lower symmetry was looked for, except any that an order of spins or orbitals brings, so the crystal may be unstable against one.", "The values with spin–orbit coupling rest on a further run, with no atom moved and the spins started along c. All the others leave it out.", "The hull is built from a list of measured and predicted phases of these elements, in the same method. Most of those were relaxed by a learned potential and then loosely by DFT, which in a few left the potential's cell as it was.", "The energies of the metals with a U, and of O₂, F₂ and Cl₂, each have a shift that is fitted to measured formation enthalpies.", "A label such as O1 counts that element's sites, in the structure's order.", "The relaxed crystal is itself among the listed phases, one from the Materials Project.", "Its gap is called direct or indirect in the zone of the magnetic cell, which is twice as large as the crystal's primitive cell and folds its bands.", "In our tests on oxides, the gap in r²SCAN with a U missed measured ones by 0.5 eV on average, and was about as often too wide as too narrow.", "r²SCAN+U can choose the wrong magnetic order, or give one to a crystal that really has none."], "values": {"formation_energy_eV_per_atom": -2.618, "energy_above_hull_meV_per_atom": 41, "band_gap_eV": 2.1, "gap_is_direct": false, "least_direct_gap_eV": 2.21, "density_g_per_cm3": 8.35, "volume_Å3_per_atom": 11.22, "magnetic_order": "antiferromagnetic", "kind_of_order_is_decided_in_this_method": true, "net_moment_μB_per_formula_unit": 0.0, "formation_energy_with_spin_orbit_eV_per_atom": -2.615, "band_gap_with_spin_orbit_eV": 2.1, "dimensions_of_bonding": 3, "is_polar": true, "nearest_neighbours_Å": {"Ta–N": 1.93, "Ta–O": 1.97, "Cr–N": 2.0}, "neighbours": {"Cr": "1 N at 2.00 Å and 5 O (2 at 2.01, 2 at 2.02 and 1 at 2.03 Å) [CrNO₅ octahedron, angles 80 to 100°]", "Ta": "1 N at 1.93 Å and 5 O at 1.97 to 2.09 Å [TaNO₅ octahedron, angles 80 to 102°]", "O1": "2 Ta at 2.02 Å and 1 Cr at 2.03 Å", "O2": "2 Ta at 1.97 and 2.09 Å and 1 Cr at 2.01 Å", "O3": "2 Ta at 1.97 and 2.07 Å and 1 Cr at 2.02 Å", "N": "2 Ta at 1.93 Å and 1 Cr at 2.00 Å"}, "shortest_distances_of_other_pairs_Å": {"Ta–Ta": 2.97, "Cr–Ta": 3.1}, "lowest_mixture_of_other_formulas": [{"formula": "CrTaO4", "space_group": "I4_1md", "share_of_atoms": 0.667, "formation_energy_eV_per_atom": -2.875, "structure_is_from": "the Materials Project"}, {"formula": "TaON", "space_group": "P2_1/c", "share_of_atoms": 0.333, "formation_energy_eV_per_atom": -2.229, "structure_is_from": "the Materials Project"}], "energy_above_that_mixture_meV_per_atom": 41}, "structure": {"cell": {"a": 9.17, "b": 4.692, "c": 4.696}, "sites": [["Cr", "2a", 0, 0.2483, 0], ["Ta", "4b", 0.1621, 0.7438, 0.4799], ["O", "2a", 0, 0.943, 0.694], ["O", "4b", 0.1678, 0.0529, 0.1956], ["O", "4b", 0.1686, 0.4458, 0.8037], ["N", "2a", 0, 0.5497, 0.3017]], "relaxed_in": "r²SCAN+U (U = 1 eV on Cr)", "before_relaxation": {"source": "a calculated one from the Alexandria database", "space_group": "Pmn2_1", "cell": {"a": 9.26, "b": 4.749, "c": 4.754}, "sites": [["Cr", "2a", 0, 0.2478, 0], ["Ta", "4b", 0.1621, 0.744, 0.48], ["O", "2a", 0, 0.9418, 0.6936], ["O", "4b", 0.1689, 0.0522, 0.1969], ["O", "4b", 0.1698, 0.4459, 0.8034], ["N", "2a", 0, 0.5511, 0.3032]]}}, "notes_on_the_results": {"notes": ["Through its 5 O and 1 N, Cr shares edges with 2 Ta, and corners with 8 Ta. Through its 5 O and 1 N, Ta shares edges with 1 Cr and 1 Ta, and corners with 4 Cr and 4 Ta (Ta–O–Ta 130 to 133°).", "The formation energy is relative to Cr's fitted energy, bcc Ta, O₂'s fitted energy and N₂ molecules.", "Another structure of this formula, one from the Materials Project in space group Cmmm, lies 3 meV per atom above the crystal, which counts as a tie, and has nearly the same volume.", "Occupations of the d shells' natural orbitals, out of 1 for each spin, with U = 1 eV on Cr: Cr, majority 0.98 × 2, 0.97, 0.32, 0.29 and minority 0.25, 0.22, 0.09, 0.08, 0.07."]}, "run_times": {"relaxation_and_ground_state": ["The learned potential PET-OMat, first guess at the structure, which DFT may not use (18 atoms): 10 s on 4 vCPUs (Intel Xeon).", "r²SCAN+U single point, 8 runs: from 16 s (18 atoms, 48 k-points, light settings) to 52 s (36 atoms, 24 k-points, spin-polarised, light settings) on 4 vCPUs (AMD EPYC), summing to 3.7 min.", "r²SCAN+U single point, 5 runs (spin-polarised): from 19 s to 22 s (both of those: 36 atoms, 24 k-points, light settings) on 16 vCPUs (AMD EPYC), summing to 1.7 min.", "r²SCAN+U relaxation (18 atoms, 48 k-points, spin-polarised, 7 steps): 12 s on 16 vCPUs (AMD EPYC).", "r²SCAN+U single point, 3 runs (spin-polarised): from 21 s (18 atoms, 192 k-points) to 36 s (36 atoms, 96 k-points) on 16 vCPUs (AMD EPYC), summing to 93 s.", "r²SCAN+U single point with band energies, 3 runs (36 atoms, spin-polarised): from 28 s (24 k-points, bands at 13 k-points) to 1.7 min (96 k-points, bands at 70 k-points) on 16 vCPUs (AMD EPYC), summing to 3.6 min.", "r²SCAN+U+SOC single point with band energies (36 atoms, 24 k-points, bands at 13 k-points): 57 s on 16 vCPUs (AMD EPYC).", "Together these used 2.4 vCPU-hours."]}}